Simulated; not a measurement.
{"formula": "Ga2SiSe", "space_group": "I-42d", "property": "point defect", "of": {"defect": "N on Si's site"}, "method": {"name": "HSE06 supercell at one k-point, with the atoms held where r²SCAN left them after a search in PBEsol, and corrected for its size", "program": "VASP 6.6.1, with our DFT code for the band gap and the permittivities, and pydefect 0.10.1 for the correction"}, "notes": ["Charges from +1 to −1 were calculated, in a supercell of 48 atoms whose images lie 10.7 Å apart. There, at one mean-value k-point, away from Γ, VASP relaxed ten defect structures with PBEsol, and then, with r²SCAN, the best at each charge that the defect held. A relaxation stops, often at its first step in the second functional, once it is predicted to gain under 4 meV more in the first or 8 meV in the second, and that gain is counted. One that runs out of steps may have up to 50 meV left. The size correction (after Kumagai and Oba) uses a static permittivity of 14.1 to 14.6 by axis.", "Only the nearest neighbours are listed, so longer bonds may be left out.", "The remaining notes are on the crystal's structure and ground state.", "The gap in r²SCAN is typically 20 to 30% too narrow, by our tests."], "structure": {"cell": {"a": 5.679, "c": 11.481}, "sites": [["Ga", "8d", 0.2233, 0.25, 0.125], ["Si", "4a", 0, 0, 0], ["Se", "4b", 0, 0, 0.5]], "relaxed_in": "r²SCAN", "starting_structure": "a calculated one from the Alexandria database"}, "values": {"host_band_gap_eV": 1.75, "stable_charges": [1, -1], "further_charges_may_be_stable": true, "transition_levels": [{"charges": "+1/-1", "above_valence_band_eV": 1.35, "below_conduction_band_eV": 0.4}]}, "ground_state": {"method": "r²SCAN", "program": "our DFT code", "energy_above_hull_meV_per_atom": 37, "magnetic_order": "none"}, "notes_on_the_results": {"notes": ["VASP then ran HSE06 on three of the defect's structures and on the perfect cell, with the atoms held. Those are the states that were stable in r²SCAN or might become so, and the hybrid hasn't tested any other charge. The valence-band top is the perfect cell's highest level, moved by r²SCAN's step from its k-point to the true top, and the gap of 1.8 eV is HSE06's by our DFT code.", "As the Fermi level rises through the gap, the defect's charge goes from +1 to −1. (+1/−1) lies 1.35 eV above the valence-band top and 0.40 eV below the conduction-band bottom. It takes more than one electron at once, but there the charge 0 lies 0.04 eV higher, so near that a negative U isn't shown.", "Counting from the valence-band top, the study from r²SCAN's energies, in the same gap, has (+1/−1) at 1.23 eV.", "At a charge of +1, it has 4 Ga at 2.06 Å, where Si had 4 Ga at 2.38 Å. At a charge of −1, it has 4 Ga at 1.94 to 2.18 Å, where Si had 4 Ga at 2.38 Å, and lies 0.3 Å off the site, and one Ga atom has moved 1.1 Å off its site."], "on_the_method": {"known_error": "Twenty donors' levels were 0.13 eV from measured ones on average, but the eight deeper than 0.1 eV were 0.3 off and the worst 1.2."}}, "run_times": {"this_property": ["Our DFT code, r²SCAN single point (8 atoms, 75 k-points): 6 s on 4 vCPUs (AMD EPYC).", "Our DFT code, HSE06 single point with band energies (8 atoms, 75 k-points, bands at 2 k-points): 37 s on 16 vCPUs (AMD EPYC).", "Our DFT code, r²SCAN single point with band energies (8 atoms, 5×5×5 k-mesh, bands at 4 k-points): 9 s on 4 vCPUs (AMD EPYC).", "Our DFT code, r²SCAN DFPT Γ-point phonons, permittivity and Born charges with their ground state (8 atoms, 147 k-points, further k-points of its own for the field's response): 42 s on 16 vCPUs (AMD EPYC).", "pydefect, finite-size charge corrections, 11 runs: 2 s each on 4 vCPUs (AMD EPYC), summing to 22 s.", "Its runs, timed or not, include those on the perfect crystal, and the semilocal search for the defect's structures."]}}